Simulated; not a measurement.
{"formula": "RhCu6Au2", "space_group": "Amm2", "property": "relaxed structure and formation energy", "method": {"name": "r²SCAN", "program": "dft", "known_error": "On alloys and other crystals with few anions or none in our tests, it missed measured formation enthalpies by 0.05 eV per atom and volumes by 1.5% on average. Its competing phases and elements may have used any of our builds. Put on one zero, their energies agreed within 0.13 meV per atom in nine of ten, but about one magnetic run in fifty ended in another state."}, "notes": ["A learned potential took the relaxation's first steps, and DFT finished it. No distortion of lower symmetry was looked for, except any that an order of spins or orbitals brings, so the crystal may be unstable against one.", "The values with spin–orbit coupling rest on a further run, with no atom moved and the spins started along c. All the others leave it out.", "The hull is built from a list of measured and predicted phases of these elements, in the same method. Most of those were relaxed by a learned potential and then loosely by DFT, which in a few left the potential's cell as it was.", "In our tests the cohesive energies of 22 transition metals missed by 0.4 eV per atom on average, and a compound carries its elements' errors in proportion.", "The states at the Fermi level are averaged over about 0.1 eV.", "A label such as Cu1 counts that element's sites, in the structure's order.", "The formation energy is relative to fcc Rh, fcc Cu and fcc Au.", "Our list of phases has no other structure of this formula, so none was compared.", "The magnetic orders were compared without spin–orbit coupling, which is strong on Rh, and can change which is lowest."], "caution": "Some of these results are doubtful; see the notes after them.", "structure": {"cell": {"a": 2.668, "b": 7.553, "c": 11.949}, "sites": [["Rh", "2a", 0, 0, 0], ["Cu", "4d", 0, 0.1569, 0.1943], ["Cu", "4e", 0.5, 0.1805, 0.8478], ["Cu", "4e", 0.5, 0.2045, 0.5404], ["Au", "2a", 0, 0, 0.3901], ["Au", "2a", 0, 0, 0.6876]], "relaxed_in": "r²SCAN", "before_relaxation": {"source": "a calculated one from the Alexandria database", "space_group": "Amm2", "cell": {"a": 2.704, "b": 7.627, "c": 12.139}, "sites": [["Rh", "2a", 0, 0, 0], ["Cu", "4d", 0, 0.1577, 0.1934], ["Cu", "4e", 0.5, 0.1792, 0.8473], ["Cu", "4e", 0.5, 0.2033, 0.5391], ["Au", "2a", 0, 0, 0.3887], ["Au", "2a", 0, 0, 0.6864]]}}, "values": {"formation_energy_eV_per_atom": 0.05, "energy_above_hull_meV_per_atom": 87, "cohesive_energy_eV_per_atom": 3.91, "band_gap_eV": 0.0, "states_at_fermi_level_per_eV_per_atom": 0.34, "unenhanced_sommerfeld_coefficient_mJ_per_K2_per_mol_of_atoms": 0.79, "density_g_per_cm3": 12.11, "volume_Å3_per_atom": 13.38, "magnetic_order": "ferromagnetic", "kind_of_order_is_decided_in_this_method": false, "net_moment_μB_per_formula_unit": 0.42, "formation_energy_with_spin_orbit_eV_per_atom": 0.042, "band_gap_with_spin_orbit_eV": 0.0, "states_at_fermi_level_with_spin_orbit_per_eV_per_atom": 0.35, "dimensions_of_bonding": 3, "is_polar": true, "nearest_neighbours_Å": {"Cu–Cu": 2.37, "Cu–Au": 2.59, "Rh–Cu": 2.61}, "neighbours": {"Rh": "10 Cu (2 at 2.61 and 8 at 2.64 Å) and 2 Rh at 2.67 Å", "Cu1": "7 Cu at 2.37 to 2.67 Å, 2 Au at 2.59 and 2.62 Å and 1 Rh at 2.61 Å", "Cu2": "6 Cu at 2.46 to 2.73 Å, 2 Rh at 2.64 Å and 4 Au (2 at 2.70 and 2 at 2.80 Å) [anticuboctahedron]", "Cu3": "6 Cu (5 at 2.46 to 2.67 and 1 at 3.09 Å), 2 Rh at 2.64 Å and 4 Au (2 at 2.69 and 2 at 2.72 Å) [anticuboctahedron]", "Au1": "10 Cu (2 at 2.62, 4 at 2.72 and 4 at 2.80 Å) and 2 Au at 2.67 Å", "Au2": "10 Cu (2 at 2.59, 4 at 2.69 and 4 at 2.70 Å) and 2 Au at 2.67 Å [cuboctahedron]"}, "shortest_distances_of_other_pairs_Å": {"Rh–Au": 3.73}, "lowest_mixture_of_other_formulas": [{"formula": "Cu3Au", "space_group": "Pm-3m", "share_of_atoms": 0.889, "formation_energy_eV_per_atom": -0.041, "structure_is_from": "the Materials Project"}, {"formula": "Rh", "share_of_atoms": 0.111}], "energy_above_that_mixture_meV_per_atom": 87}, "notes_on_the_results": {"notes": ["The magnetic order is undecided, since the lowest states are too close to rank with confidence. DFT often gives a metal weak moments that the real one lacks, so this one's may not be real."]}, "run_times": {"relaxation_and_ground_state": ["The learned potential PET-MAD, first guess at the structure, which DFT may not use (9 atoms): 16 s on 4 vCPUs (Intel Xeon).", "r²SCAN single point, 4 runs (9 atoms): from 21 s (90 k-points, spin-polarised) to 88 s (384 k-points, spin-polarised, light settings) on 4 vCPUs (Intel Xeon), summing to 3.2 min.", "r²SCAN single point, 7 runs (spin-polarised): from 10 s (9 atoms, 540 k-points, light settings) to 76 s (18 atoms, 270 k-points, light settings) on 16 vCPUs, summing to 4.0 min.", "r²SCAN relaxation (9 atoms, 294 k-points, spin-polarised, 5 steps): 21 s on 16 vCPUs (Intel Xeon).", "r²SCAN single point, 5 runs (spin-polarised, light settings): from 67 s (18 atoms, 192 k-points) to 5.4 min (36 atoms, 96 k-points) on 16 vCPUs (Intel Xeon), summing to 16 min.", "r²SCAN single point with band energies (9 atoms, 864 k-points, bands at 286 k-points, spin-polarised): 79 s on 16 vCPUs (Intel Xeon).", "r²SCAN single point with density of states (9 atoms, 176 k-points, 1,408-point k-mesh for the density of states, spin-polarised): 43 s on 16 vCPUs (Intel Xeon).", "r²SCAN+SOC single point with density of states (9 atoms, 176 k-points, 1,408-point k-mesh for the density of states): 95 s on 16 vCPUs (Intel Xeon).", "Together these used 6.7 vCPU-hours."]}}